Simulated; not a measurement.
{"material": "amorphous Sb₃₄Ge₁₇Se₄₉", "nominal_atomic_percent": {"Ge": 17.0, "Sb": 34.0, "Se": 49.0}, "how_its_cells_were_made": "A learned potential (a NEP) cooled 6 melts of about 100 atoms (starting temperature 1200 K) at 0.7 K/ps, under 0.3 GPa, and another, PET-MAD, annealed them. VASP, in r²SCAN+rVV10 without spin, then relaxed each glass's atoms and volume at 0 K. The melts were cooled under a load, which was chosen to bring six trial glasses near their measured densities. So fast a quench leaves more disorder than a real glass has, and the composition may really crystallise or unmix.", "cells": 6, "density": {"method": "The volume that VASP's r²SCAN+rVV10 gave after the learned potential's quench.", "known_error": "It was about 4% under the measured density in 32 chalcogenide glasses and films.", "g_per_cm3": 5.18}, "thermal_conductivity": {"method": "Calculated by the harmonic theory of Allen and Feldman, in r²SCAN+rVV10 without spin, by our plane-wave PAW DFT code. That relaxed each cell's atoms again at its volume, to 0.003 eV/Å, and found its force constants by perturbation theory, at 300 eV and Γ. They were interpolated to 4×4×4 wavevectors, with the long-ranged forces of the Born charges. Those forces are left out in cells 5 and 6, where the filled and empty levels at that k-point, which may be a defect's, lie within 0.5 eV, and the levels there are smeared by 0.05 eV. A mode's diffusivity sums its couplings to the others by the heat flux, and we gave that sum's delta function a Gaussian's standard deviation of 0.35 to 0.36 meV, which is four spacings of the lower half of the modes. The modes have Bose–Einstein statistics, and the structure is frozen at every temperature. Anharmonicity, the long free paths of sound waves, any electrons' heat and a film's interfaces are left out.", "known_error": "It usually reads low, and it failed its check on changes. For about 35 chalcogenide glasses and films at room temperature, it gave a median of about 0.75 of the measured value, and 0.6 to 1.15 for eight in ten. Most bulk selenides read about 0.7, as did Ge₂Sb₂Te₅, the best-measured film, while one laboratory's films and two Te-rich glasses mostly read high. It followed the changes among bulk Ge–Ga–Se glasses, but among like tellurides it did worse than assuming none. Other temperatures are unchecked, and many such glasses soften or crystallise below 600 K.", "numerical_tests": "In tests on about ten chalcogenide cells, another k-point moved the value at 300 K by up to 4%, and the recommended 500 eV by about 1% at most. Leaving out the Born charges' forces lowered it by 2 to 6%. VASP's force constants, with our own sum, gave 7% more in one cell. Twice the atoms moved GeSe₂'s by −1 ± 3%.", "cautions": ["Some of these results are doubtful; see the notes after them."], "at_300_k_w_per_m_k": 0.16, "its_standard_error_over_the_cells": 0.004, "by_cell_at_300_k_w_per_m_k": {"1": 0.165, "2": 0.176, "3": 0.165, "4": 0.156, "5": 0.146, "6": 0.154}, "thermal_diffusivity_at_300_k_mm2_per_s": 0.119, "by_temperature_w_per_m_k": {"100 K": 0.146, "150 K": 0.154, "200 K": 0.158, "250 K": 0.159, "300 K": 0.16, "400 K": 0.161, "500 K": 0.162, "600 K": 0.162}, "notes_on_the_results": {"cautions": ["In cells 2 and 6, some interpolated modes away from Γ are imaginary, and are left out."]}}, "minimum_thermal_conductivity": {"method": "Cahill and Pohl's formula, for comparison, with the speeds of sound from Voigt's averages of VASP's r²SCAN+rVV10 elastic constants. For those a learned potential proposed how the ions follow a strain.", "known_error": "It reads high. For about 35 chalcogenides, the value at 300 K was a median 1.3 times the measured one, and 1.1 to 2.1 for eight in ten. Such cells' Young's moduli average about 14% under the measured ones, so the speeds are probably a little low.", "longitudinal_and_transverse_speeds_km_per_s": [2.42, 1.32], "at_300_k_w_per_m_k": 0.29, "at_high_temperature_w_per_m_k": 0.29}, "thermodynamics": {"method": "Our harmonic sums over the same r²SCAN+rVV10 modes of our DFT code, at constant volume.", "known_error": "They weren't checked against measurements. They leave out anharmonicity, expansion, the glass transition and the configurational entropy.", "heat_capacity_j_per_g_k": {"100 K": 0.202, "150 K": 0.233, "200 K": 0.248, "250 K": 0.255, "300 K": 0.259, "400 K": 0.264, "500 K": 0.266, "600 K": 0.267}, "vibrational_entropy_at_300_k_j_per_k_and_mole_of_atoms": 43.6, "zero_point_energy_mev_per_atom": 23.3}, "vibrations": {"method": "Our sums over the same harmonic r²SCAN+rVV10 modes and Allen–Feldman diffusivities of our DFT code, with the cells pooled. A participation ratio is 1 where all atoms share a mode's energy equally.", "known_error": "They weren't checked against measurements. In four cells of various glasses, VASP's wavenumbers agreed within about 5 cm⁻¹ (root mean square). So small a cell describes the lowest band poorly, and overstates a localised mode's participation ratio.", "columns": ["per cent of the modes", "their mean diffusivity in mm²/s", "per cent of the conductivity at 300 K", "their mean participation ratio at Γ", "per cent of the infrared intensity at Γ, by the Born charges of cells 1, 2, 3 and 4"], "by_wavenumber_per_cm": {"0 to 20": [2.3, 0.51, 10.4, 0.35, 0.4], "20 to 40": [8.7, 0.302, 23.0, 0.46, 2.3], "40 to 60": [12.2, 0.211, 22.3, 0.48, 3.8], "60 to 80": [12.7, 0.155, 17.0, 0.46, 6.5], "80 to 100": [10.8, 0.112, 10.4, 0.41, 6.7], "100 to 120": [7.5, 0.079, 5.0, 0.31, 7.9], "120 to 140": [4.7, 0.046, 1.8, 0.17, 8.7], "140 to 160": [6.4, 0.039, 2.1, 0.17, 10.0], "160 to 180": [7.0, 0.041, 2.4, 0.17, 14.9], "180 to 200": [8.4, 0.041, 2.8, 0.19, 13.5], "200 to 220": [8.1, 0.032, 2.1, 0.15, 9.5], "220 to 240": [3.2, 0.01, 0.3, 0.06, 4.2], "240 to 260": [2.9, 0.008, 0.2, 0.06, 3.4], "260 to 280": [2.8, 0.007, 0.1, 0.05, 4.6], "280 to 300": [1.9, 0.006, 0.1, 0.04, 3.5], "300 to 320": [0.3, 0.001, 0.0, 0.03, 0.1]}}, "dielectric_response": {"method": "Perturbation theory in r²SCAN+rVV10 by our DFT code, on one shifted k-point, with the ions' part from the harmonic modes at Γ. One soft mode can dominate that part in a cell, so these are medians over cells 1, 2, 3 and 4.", "known_error": "These weren't checked against measurements, and defect levels in a quenched cell's gap can inflate them. In 99 chalcogenide cells the electronic constant was a median 6% above that of a method in VASP, and the static one 9%. In cells 1, 2, 3 and 4, the program warned that the k-points may be too few for this response.", "electronic_dielectric_constant": 13.0, "static_dielectric_constant": 26.0, "mean_born_charges_e": {"Ge": 2.1, "Sb": 2.06, "Se": -2.21}}, "run_times": ["r²SCAN+rVV10 relaxation, perturbation theory with a field and Allen–Feldman sums in our DFT code, 4 runs (100 atoms): 1,077 to 1,474 s each on 16 vCPUs (AMD EPYC).", "r²SCAN+rVV10 relaxation, perturbation theory and Allen–Feldman sums in our DFT code, 2 runs (100 atoms): 974 to 1,045 s each on 16 vCPUs (AMD EPYC)."]}